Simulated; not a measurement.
{"material": "amorphous SiO₂/largely crystalline HfO₂ with an oxide layer of 75% La and 25% Tc", "family": "dipole layers between amorphous silica and largely crystalline hafnia", "design": {"dopant": "La", "codopant": "Tc", "share": 25}, "added_cations_1e14_per_cm2": {"La": 5.44, "Tc": 1.81}, "method": "Learned potentials made this structure. NEP89 quenched the two films, and PET-MAD relaxed them, and then, with every mass set to 25 u, melted the middle of the stack at 5000 K, held it at 3200 K for 4.5 ps, cooled it to 1400 K in 9 ps and then to 100 K, and relaxed it. r²SCAN at 500 eV (PAW, Γ point, dipole correction) then relaxed it for up to 12 steps, towards 0.12 eV/Å. Atoms tagged 0 stayed where the potentials put them, and those tagged 2 moved as one body. The undoped stacks' and crystalline oxides' values were calculated beforehand in the DFT code, with the same PAW files. A threshold shift is the vacuum step of a blank, which is the same stack with a layer of HfO₂, less this stack's. In trials with Tc alone, no chain of bonds joined the silica to the hafnia in 8 of 11 cells. The shift of such a cell is that of two separate faces with the oxide between them, and not of a bonded gate stack.", "check_against_measurements": "This method missed its check: for six elements, differences between mean shifts were 0.32 V off, where 0.25 was allowed and predicting no change gives 0.44. That supports a large change's direction, and not its size. The other quantities are unchecked. No measured shift was compared for Tc.", "limits": "There is no silicon channel, gate metal or fixed charge, and the layer was put at the interface by hand. The potentials have no explicit long-range electrostatics. PET-MAD's energies favour large dipoles more than r²SCAN's do, so it probably exaggerates differences between layers. The slab's free faces can set its gap. The melt's height is fixed by an assumed volume for each oxide, which the added thickness mostly repeats.", "note": "This is one small glass. Its step scatters from glass to glass by 0.6 to 1.2 V, depending on the layer, so only the mean of many is a prediction. A state's shares are as the DFT code divides it among the atoms, and another division would give other shares.", "zero_of_the_shifts": "The blank only adds HfO₂ to HfO₂, which should shift nothing, yet its vacuum step lies 0.26 ± 0.05 V from that of the stack with no layer, for an unknown cause. So the zero of these shifts is unsure by about that much, and those from the blank were mostly more negative than the measured ones.", "threshold_shift_of_all_cells_V": {"mean": -0.511, "standard_error": 0.071, "cells": 113, "mean_from_the_stack_with_no_layer": -0.247}, "left_out_of_the_mean_because": "the gap was under 0.2 eV", "r2SCAN": {"vacuum_step_hafnia_less_silica_eV": 0.655, "slab_gap_eV": 0.02, "highest_filled_state_shares": {"O": 0.97, "Si": 0.0, "Hf": 0.03, "La": 0.0, "Tc": 0.0}, "lowest_empty_state_shares": {"O": 0.49, "Si": 0.01, "Hf": 0.0, "La": 0.0, "Tc": 0.5}, "threshold_shift_V": -2.485, "largest_force_left_eV_per_angstrom": 0.099, "dopants": {"La": {"effective_coordination_number": 5.7, "oxygen_bond_angstrom": 2.451, "share_of_its_oxygens_on_Si": 0.23, "share_of_its_oxygens_on_Hf": 0.77}, "Tc": {"effective_coordination_number": 3.85, "oxygen_bond_angstrom": 1.723, "share_of_its_oxygens_on_Si": 0.25, "share_of_its_oxygens_on_Hf": 0.12}}, "Si_O_Si_bridges": 43, "oxygens_on_one_Si": 10, "O_O_bonds": 0}, "structure_from_the_learned_potentials": {"cell_angstrom": [10.5, 10.5, 30.0], "elements": "O O Si O O Si O O O O Si Si O Si O O Si Si Si O Si O O O Si Si O O O O Si Si O O O O Si O O O O O Si O Si Si O Si O O O O Si O O O O O O O O Si O Si Si Si O O Si O O O O O Hf O O O O O O Hf Hf Hf Hf O Hf Hf O O O O O O O Hf O Hf O O O O O O Hf O Hf Hf O O Hf O Hf O O O O O Hf Hf Hf O O Hf O O O Hf O O O Hf Hf O O Hf O O O O Hf Hf O O O O O La O O O Tc O La O O Tc O O O La La O O O La La O", "tags": "100111001101111001110010100101000110100000010100001100010110011111110101211221212111122111112222212112211222112221221111111122221112212212112222111111111111111111111111", "positions_angstrom": [[7.223, 4.606, 13.444], [4.109, 6.675, 7.308], [1.584, 4.051, 7.832], [10.421, 4.589, 13.882], [7.309, 7.204, 12.56], [6.902, 4.091, 14.956], [2.352, 7.379, 5.555], [8.678, 5.124, 7.449], [3.118, 1.265, 10.182], [8.813, 3.248, 9.512], [1.629, 8.667, 6.276], [7.54, 5.624, 12.258], [10.359, 0.244, 12.85], [1.961, 8.559, 9.495], [6.968, 9.818, 12.315], [1.655, 8.47, 7.902], [7.398, 9.168, 8.365], [10.314, 4.567, 12.307], [8.101, 8.597, 12.636], [6.609, 10.489, 16.048], [3.836, 0.393, 6.133], [2.869, 3.189, 7.364], [8.056, 4.73, 15.907], [0.127, 3.354, 7.667], [2.182, 5.532, 10.454], [7.943, 5.652, 6.085], [7.91, 9.407, 5.265], [1.065, 9.439, 10.509], [6.96, 10.434, 7.445], [1.896, 7.04, 9.997], [5.672, 6.67, 7.728], [6.789, 10.482, 5.824], [5.194, 10.15, 5.583], [3.462, 9.228, 9.539], [1.206, 5.184, 11.692], [5.534, 3.272, 6.49], [10.347, 10.101, 11.39], [0.074, 8.82, 5.788], [6.182, 8.06, 8.424], [6.534, 6.389, 6.397], [7.602, 4.289, 5.212], [2.514, 9.981, 5.882], [3.943, 3.288, 6.134], [5.465, 0.348, 10.106], [9.007, 8.393, 5.99], [9.066, 8.183, 15.69], [3.984, 0.674, 7.739], [2.973, 6.073, 6.302], [8.116, 2.613, 7.115], [3.692, 1.853, 5.38], [9.912, 0.829, 10.344], [1.812, 4.369, 9.396], [9.042, 3.619, 7.963], [3.614, 4.779, 5.48], [7.008, 1.477, 5.179], [3.831, 5.527, 10.609], [8.846, 6.849, 5.438], [9.892, 3.034, 11.84], [6.438, 5.272, 11.148], [8.65, 8.45, 7.589], [5.913, 5.393, 8.696], [4.046, 0.203, 9.294], [7.621, 1.589, 11.161], [9.105, 2.186, 10.709], [6.904, 0.16, 10.873], [5.273, 4.948, 10.132], [6.944, 2.451, 15.03], [5.03, 3.304, 10.171], [7.038, 2.917, 5.949], [7.701, 9.719, 9.823], [1.665, 5.462, 7.054], [5.059, 1.507, 12.522], [0.655, 6.078, 24.814], [2.222, 3.448, 16.143], [0.241, 5.229, 19.496], [8.295, 7.82, 22.805], [5.575, 0.824, 23.001], [7.244, 6.999, 19.852], [8.34, 2.568, 24.76], [4.704, 9.77, 21.13], [0.65, 2.579, 24.819], [0.775, 8.422, 17.565], [6.2, 0.947, 20.815], [3.17, 6.672, 19.317], [9.026, 2.638, 19.125], [0.648, 9.581, 24.821], [7.047, 4.319, 24.387], [8.878, 7.916, 20.632], [9.853, 6.221, 21.059], [1.109, 6.303, 18.062], [9.979, 9.504, 21.257], [4.262, 1.648, 16.352], [8.295, 4.317, 22.802], [8.34, 9.565, 24.766], [5.574, 4.324, 22.997], [1.797, 7.83, 24.392], [0.325, 0.826, 23.003], [0.302, 0.758, 20.748], [3.045, 7.836, 22.805], [8.928, 4.692, 18.625], [2.064, 8.406, 19.188], [8.295, 0.816, 22.807], [5.574, 7.827, 22.999], [7.447, 2.29, 20.258], [1.991, 1.41, 16.001], [0.323, 7.829, 23.005], [4.459, 2.575, 23.286], [7.046, 7.82, 24.39], [4.009, 5.726, 17.796], [0.117, 2.012, 15.622], [1.795, 0.829, 24.395], [8.344, 6.064, 24.76], [9.71, 2.574, 23.289], [2.142, 1.21, 20.23], [5.898, 2.572, 24.814], [3.091, 9.581, 24.765], [3.735, 8.192, 13.876], [5.925, 3.629, 17.74], [4.019, 3.976, 16.837], [5.671, 8.019, 20.643], [2.863, 3.112, 20.305], [9.685, 8.238, 18.816], [7.271, 9.524, 20.505], [6.234, 1.804, 17.052], [3.046, 4.327, 22.801], [3.096, 6.079, 24.755], [3.093, 2.582, 24.763], [9.712, 6.073, 23.288], [9.687, 9.586, 16.342], [4.731, 8.136, 18.927], [4.441, 6.443, 20.962], [9.708, 9.576, 23.292], [7.044, 0.819, 24.392], [5.795, 0.667, 18.792], [5.902, 6.073, 24.811], [4.463, 6.076, 23.283], [9.951, 2.463, 21.16], [0.324, 4.324, 23.003], [0.564, 3.341, 19.004], [2.187, 5.091, 20.227], [1.8, 4.327, 24.39], [4.458, 9.576, 23.29], [5.897, 9.572, 24.818], [3.046, 0.833, 22.808], [1.712, 10.389, 17.332], [9.067, 5.482, 11.751], [8.203, 1.797, 17.469], [3.51, 10.284, 18.889], [4.597, 2.361, 21.111], [10.361, 7.226, 15.892], [3.484, 2.979, 18.559], [4.044, 2.326, 11.39], [5.408, 4.554, 15.39], [4.863, 0.042, 14.514], [9.756, 0.682, 19.117], [8.587, 8.74, 14.189], [3.68, 7.271, 15.327], [2.721, 0.514, 14.465], [2.68, 8.159, 16.434], [9.311, 8.8, 11.595], [7.936, 9.841, 18.063], [6.903, 5.79, 17.72], [7.831, 7.755, 16.618], [5.276, 7.32, 15.897], [3.004, 5.737, 15.068], [9.018, 0.938, 14.67], [0.073, 4.591, 16.046], [2.919, 3.232, 12.202]]}, "structure_after_r2SCAN": {"cell_angstrom": [10.5, 10.5, 30.0], "elements": "O O Si O O Si O O O O Si Si O Si O O Si Si Si O Si O O O Si Si O O O O Si Si O O O O Si O O O O O Si O Si Si O Si O O O O Si O O O O O O O O Si O Si Si Si O O Si O O O O O Hf O O O O O O Hf Hf Hf Hf O Hf Hf O O O O O O O Hf O Hf O O O O O O Hf O Hf Hf O O Hf O Hf O O O O O Hf Hf Hf O O Hf O O O Hf O O O Hf Hf O O Hf O O O O Hf Hf O O O O O La O O O Tc O La O O Tc O O O La La O O O La La O", "tags": "100111001101111001110010100101000110100000010100001100010110011111110101211221212111122111112222212112211222112221221111111122221112212212112222111111111111111111111111", "positions_angstrom": [[7.433, 4.686, 13.291], [4.109, 6.675, 7.308], [1.584, 4.051, 7.832], [10.461, 4.655, 13.836], [7.622, 7.349, 12.688], [7.236, 4.32, 14.877], [2.352, 7.379, 5.555], [8.678, 5.124, 7.449], [3.233, 1.344, 10.147], [8.81, 3.31, 9.51], [1.629, 8.667, 6.276], [7.724, 5.811, 12.209], [10.687, 0.445, 12.774], [2.03, 8.584, 9.478], [7.11, 9.907, 12.344], [1.655, 8.47, 7.902], [7.398, 9.168, 8.365], [10.38, 4.643, 12.27], [8.328, 8.782, 12.713], [7.146, 10.816, 16.104], [3.836, 0.393, 6.133], [2.869, 3.189, 7.364], [8.336, 5.128, 15.751], [0.127, 3.354, 7.667], [2.246, 5.562, 10.446], [7.943, 5.652, 6.085], [7.91, 9.407, 5.265], [1.186, 9.544, 10.442], [6.96, 10.434, 7.445], [1.962, 7.074, 9.996], [5.672, 6.67, 7.728], [6.789, 10.482, 5.824], [5.194, 10.15, 5.583], [3.548, 9.227, 9.511], [1.317, 5.19, 11.692], [5.534, 3.272, 6.49], [10.526, 10.258, 11.36], [0.074, 8.82, 5.788], [6.182, 8.06, 8.424], [6.534, 6.389, 6.397], [7.602, 4.289, 5.212], [2.514, 9.981, 5.882], [3.943, 3.288, 6.134], [5.529, 0.394, 10.128], [9.007, 8.393, 5.99], [9.552, 8.497, 15.662], [3.984, 0.674, 7.739], [2.973, 6.073, 6.302], [8.116, 2.613, 7.115], [3.692, 1.853, 5.38], [10.012, 0.931, 10.283], [1.863, 4.402, 9.38], [9.042, 3.619, 7.963], [3.614, 4.779, 5.48], [7.008, 1.477, 5.179], [3.888, 5.553, 10.608], [8.846, 6.849, 5.438], [9.945, 3.112, 11.806], [6.517, 5.669, 11.134], [8.65, 8.45, 7.589], [5.913, 5.393, 8.696], [4.117, 0.206, 9.295], [7.7, 1.617, 11.111], [9.168, 2.25, 10.691], [6.998, 0.177, 10.883], [5.383, 5.093, 10.206], [7.414, 2.688, 15.022], [5.284, 3.428, 10.307], [7.038, 2.917, 5.949], [7.734, 9.706, 9.816], [1.665, 5.462, 7.054], [5.271, 1.685, 12.462], [1.289, 6.381, 24.782], [2.703, 3.864, 16.189], [0.93, 5.592, 19.428], [8.929, 8.122, 22.773], [6.209, 1.127, 22.968], [7.913, 7.332, 19.79], [8.974, 2.871, 24.728], [5.356, 10.083, 21.106], [1.284, 2.881, 24.787], [1.405, 8.706, 17.476], [6.808, 1.294, 20.82], [3.882, 7.014, 19.255], [9.678, 2.95, 19.131], [1.282, 9.884, 24.788], [7.682, 4.622, 24.355], [9.545, 8.221, 20.59], [10.5, 6.507, 20.996], [1.735, 6.602, 17.911], [10.64, 9.802, 21.223], [4.78, 1.929, 16.463], [8.929, 4.62, 22.77], [8.974, 9.867, 24.733], [6.208, 4.627, 22.965], [2.431, 8.132, 24.359], [0.959, 1.129, 22.971], [0.925, 1.061, 20.728], [3.679, 8.138, 22.772], [9.735, 4.931, 18.373], [2.729, 8.688, 19.068], [8.929, 1.119, 22.775], [6.208, 8.13, 22.967], [8.042, 2.63, 20.172], [2.525, 1.798, 16.041], [0.957, 8.132, 22.972], [5.093, 2.878, 23.254], [7.68, 8.123, 24.358], [4.677, 6.06, 17.722], [0.64, 2.346, 15.668], [2.429, 1.132, 24.362], [8.978, 6.366, 24.728], [10.345, 2.876, 23.256], [2.772, 1.493, 20.247], [6.532, 2.875, 24.782], [3.725, 9.883, 24.732], [4.338, 8.77, 13.691], [6.499, 3.996, 17.657], [4.537, 4.271, 16.871], [6.344, 8.351, 20.615], [3.396, 3.456, 20.309], [10.36, 8.551, 18.781], [7.934, 9.847, 20.491], [6.812, 2.136, 17.136], [3.68, 4.63, 22.769], [3.73, 6.382, 24.723], [3.727, 2.885, 24.731], [10.347, 6.376, 23.256], [10.235, 9.883, 16.263], [5.43, 8.466, 18.884], [5.122, 6.766, 20.913], [10.343, 9.879, 23.259], [7.678, 1.122, 24.359], [6.401, 0.979, 18.814], [6.536, 6.376, 24.779], [5.097, 6.379, 23.25], [10.481, 2.711, 21.162], [0.959, 4.627, 22.971], [1.302, 3.651, 19.272], [2.857, 5.494, 20.167], [2.434, 4.629, 24.357], [5.092, 9.879, 23.258], [6.532, 9.875, 24.786], [3.68, 1.136, 22.776], [2.309, 10.67, 17.263], [9.209, 5.592, 11.602], [8.785, 2.103, 17.465], [4.121, 10.627, 18.88], [5.201, 2.669, 21.101], [10.824, 7.503, 15.768], [4.091, 3.276, 18.6], [4.207, 2.371, 11.327], [5.692, 4.632, 15.242], [5.406, 0.487, 14.613], [10.43, 1.039, 19.058], [8.92, 9.019, 14.201], [4.196, 7.649, 14.998], [3.242, 1.033, 14.44], [3.25, 8.423, 16.239], [9.466, 9.002, 11.596], [8.541, 10.165, 18.086], [7.403, 6.17, 17.679], [8.361, 8.103, 16.66], [5.782, 7.437, 15.566], [3.44, 6.211, 14.527], [9.522, 1.282, 14.74], [0.497, 4.955, 15.983], [3.085, 3.211, 12.21]]}, "run_times": ["melt and quench of 2 cells with the learned potential PET-MAD, 64 runs (168 atoms): 2,134 to 11,784 s each on 4 vCPUs (AMD EPYC, Intel Xeon).", "r²SCAN relaxation, 128 runs (168 atoms): 155 to 1,141 s each on 16 vCPUs (AMD EPYC, Intel Xeon).", "HSE06 single point, 4 runs (168 atoms): 984 to 2,833 s each on 16 vCPUs (AMD EPYC, Intel Xeon)."]}